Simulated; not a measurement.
{"formula": "US2O9", "space_group": "P-1", "property": "elastic stiffness", "method": {"name": "r²SCAN, from the stresses under strains of about 1% with the atoms relaxed, at 0 K", "program": "dft", "known_error": "In our tests of r²SCAN on semiconductors and insulators without moments, the bulk modulus was typically 6% from the measured one (167 crystals), and the shear modulus 4%, mostly too high (57)."}, "notes": ["The constants are the independent ones, in Voigt's notation, with x along a and y in the plane of a and b.", "The first three moduli are a polycrystal's, as Hill's means of Reuss's and Voigt's bounds, and they give the sound speeds and the Debye temperature. The hydrostatic bulk modulus is a single crystal's, in the limit of zero pressure. The minimum conductivity is Cahill's estimate of what vibrations alone would carry in the same solid fully disordered, at high temperature, and isn't the crystal's.", "An elastically stable crystal can still have unstable vibrations.", "The values leave out spin–orbit coupling.", "The remaining notes are on the crystal's structure and ground state.", "Where empty 5f levels set the gap, that in r²SCAN can be far narrower than a hybrid functional's, and we haven't tested it against measurement.", "With spin–orbit coupling a gap in r²SCAN is usually too narrow, so it needn't be nearer the real one than the gap without."], "caution": "Some of these results are doubtful; see the notes after them.", "values": {"bulk_modulus_GPa": 29.0, "shear_modulus_GPa": 15.6, "young_modulus_GPa": 39.8, "poisson_ratio": 0.27, "elastically_stable": true, "elastic_constants_GPa": {"C11": 35.4, "C12": 19.8, "C13": 24.6, "C22": 91.3, "C23": 20.4, "C33": 47.0, "C44": 15.8, "C55": 29.1, "C66": 13.4, "C14": -6.9, "C15": 5.8, "C16": -6.0, "C24": -10.0, "C25": 10.1, "C26": -6.7, "C34": -5.4, "C35": 17.2, "C36": -5.1, "C45": -5.4, "C46": 5.2, "C56": -4.1}, "density_g_per_cm3": 4.31, "hydrostatic_bulk_modulus_GPa": 24.3, "bulk_modulus_bounds_GPa": [24.3, 33.7], "shear_modulus_bounds_GPa": [12.4, 18.9], "universal_anisotropy_index": 3.0, "bulk_over_shear_modulus": 1.85, "young_moduli_along_x_y_z_GPa": [19.6, 75.9, 23.4], "linear_compressibilities_along_x_y_z_per_TPa": [20.3, 6.52, 14.3], "longitudinal_sound_speed_km_per_s": 3.4, "transverse_sound_speed_km_per_s": 1.91, "mean_sound_speed_km_per_s": 2.12, "debye_temperature_K": 260, "minimum_lattice_thermal_conductivity_W_per_m_K": 0.68}, "structure": {"cell": {"a": 6.549, "b": 6.877, "c": 8.052, "alpha": 87.43, "beta": 78.79, "gamma": 75.14}, "sites": [["U", "2i", 0.2051, 0.1984, 0.2524], ["S", "2i", 0.0179, 0.7491, 0.1499], ["S", "2i", 0.3928, 0.259, 0.6448], ["O", "2i", 0.0208, 0.2873, 0.0157], ["O", "2i", 0.0312, 0.7942, 0.5998], ["O", "2i", 0.0992, 0.5651, 0.2374], ["O", "2i", 0.1429, 0.8951, 0.1457], ["O", "2i", 0.2083, 0.1381, 0.7381], ["O", "2i", 0.3323, 0.3173, 0.4812], ["O", "2i", 0.3826, 0.4198, 0.7528], ["O", "2i", 0.4157, 0.908, 0.3739], ["O", "2i", 0.4416, 0.1927, 0.1057]], "relaxed_in": "r²SCAN", "starting_structure": "a calculated one from the Materials Project"}, "ground_state": {"method": "r²SCAN", "program": "dft", "energy_above_hull_meV_per_atom": 0, "magnetic_order": "none"}, "notes_on_the_results": {"notes": ["The crystal is so anisotropic that its polycrystal's moduli are only a rough guide."]}, "run_times": {"this_property": ["r²SCAN relaxation in a fixed cell for the elastic constants, 13 runs (24 atoms, 60 k-points): from 37 s (6 steps) to 94 s (12 steps) on 16 vCPUs (AMD EPYC), summing to 16 min."]}}